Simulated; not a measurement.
{"formula": "Co6AlGe", "space_group": "P4/mmm", "property": "magnetocrystalline anisotropy and orbital moments", "method": {"name": "r²SCAN with spin–orbit coupling, in the projected form, by second variation, summed by tetrahedra, without the spins' canting", "program": "dft", "known_error": "On 20 ferromagnetic metals in our tests, given their measured structures and orders, it had the measured easy direction for 16 and the anisotropy constant within a factor of two for 10, but another order can reverse its sign. r²SCAN has no unique form for spins that can tilt. On 60 random magnets with small cells, in the DFT code but with smearing, older PAW data and coarser k-meshes, the spin–orbit part in its multicollinear form, which we trust less, differed from the projected form's by a median of 21%, and had the other sign for 6."}, "notes": ["The anisotropy is for 0 K, and includes the dipolar energy. We haven't tested the orbital moments against measurements.", "An element's sites are numbered as they come in the structure.", "The remaining notes are on the crystal's structure and ground state.", "r²SCAN puts the magnetic metals Cr, Fe and Co too low in energy beside many of their compounds, so one that has been made can seem unstable, most of all where that element is among its competing phases.", "r²SCAN can give a metal moments that are too large, or that the real one lacks, and can choose the wrong order."], "structure": {"cell": {"a": 3.583, "c": 7.208}, "sites": [["Co", "1a", 0, 0, 0], ["Co", "1b", 0, 0, 0.5], ["Co", "4i", 0, 0.5, 0.2513], ["Al", "1c", 0.5, 0.5, 0], ["Ge", "1d", 0.5, 0.5, 0.5]], "relaxed_in": "r²SCAN", "starting_structure": "a guess, made by putting other elements into another crystal's structure, and relaxing or resizing it with learned potentials"}, "values": {"anisotropy_constant_MJ_per_m3": -0.042, "anisotropy_energy_meV_per_magnetic_atom": -0.0041, "easy_plane_at_right_angles_to": "c", "direction_is_clear_of_the_k_point_error": true, "field_that_turns_it_out_of_the_plane_T": 0.09, "spin_magnetisation_T": 1.18, "orbital_moments_μB": {"spins along c": {"Co1": 0.063, "Co2": 0.063, "Co3": 0.066}, "spins along a": {"Co1": 0.066, "Co2": 0.065, "Co3": 0.066}}}, "ground_state": {"method": "r²SCAN", "program": "dft", "energy_above_hull_meV_per_atom": 111, "magnetic_order": "ferromagnetic"}, "notes_on_the_results": {"notes": ["Spin–orbit coupling is added to the collinear state by second variation. In r²SCAN the spin moments within atomic spheres are Co1 1.67, Co2 1.58, Co3 1.65, Al −0.07, Ge −0.03 μB.", "The spins lie in the plane at right angles to c. Along c they cost 0.0041 meV per magnetic atom more, so K = −0.042 MJ/m³, to within about 0.014 from the k-points and how they are summed.", "In meV per magnetic atom, the energy along a less that along c is made of −0.0045 from spin–orbit coupling in second variation with smearing, +0.0007 from removing the smearing and −0.0002 from the dipolar fields between the atoms (without a sample's shape). Half the change in each element's spin–orbit energy is Co −0.0043, Al +0.0001, Ge −0.0003. That splits what two elements cause together equally between them, and would add up to the first part if second order were exact.", "Orbital moments are means over a site's atoms, projected on orthogonalised (Löwdin) atomic orbitals, in second variation, and positive where parallel to the atom's spin.", "As a magnet it has no easy axis, and so no magnetic hardness.", "The dipolar part is summed over the spin density of the run without spin–orbit coupling. It leaves out each atom's field on itself, taking an atom to be all the points that lie nearest to it.", "In its projected form, r²SCAN sees the spin density only along the direction that is being tested, so a tilt of the spins away from that direction has no exchange field. Symmetry lets the spins cant when they lie along some of these directions. The projected form leaves out the energy of that canting, which can exceed the whole anisotropy, and reverse its sign.", "The finest k-mesh has 3,456 points. The directions' energies are summed on it by tetrahedra, which have no smearing but converge more slowly with the k-mesh. The density, the spin and orbital moments and the elements' shares have a Gaussian smearing of 0.1 eV. The PAW data and the cutoff, of 561 eV, are the defaults of the DFT code."]}, "run_times": {"this_property": ["r²SCAN single point (8 atoms, 432 k-points, spin-polarised): 15 s on 4 vCPUs (Intel Xeon).", "NumPy and SciPy, dipolar sum over the spin density: 2 s on 4 vCPUs (Intel Xeon).", "r²SCAN single point with force-theorem magnetic anisotropy, continued from the converged state (8 atoms, 432 k-points, 3,456-point k-mesh for the non-self-consistent bands, spin-polarised): 1.7 min on 4 vCPUs (Intel Xeon).", "Together these used 8.1 vCPU-minutes."]}}